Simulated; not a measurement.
{"formula": "CaTi2O5", "space_group": "Pbam", "property": "Seebeck coefficient against doping and temperature", "of": {"carriers": "electrons"}, "method": {"name": "Boltzmann equation at a constant relaxation time, on r²SCAN's bands with spin–orbit coupling", "program": "The DFT code and BoltzTraP2 26.3.1", "known_error": "In our only tests with gaps over 1 eV in r²SCAN, on three oxides and TiCoSb, whose gaps reach 2.2 eV, it fell short of all 14 measured coefficients, typically by a third. Our checks add no k-points between the lines that a note describes, so a value can occasionally be off by several times what they show, above all where many bands cross near an edge, as in a supercell."}, "notes": ["Each mass is that of one parabolic band with as many electrons and the same conductivity or Seebeck coefficient.", "While one sign of carrier conducts, the coefficient depends on how the relaxation time changes with energy, and not on its length. The second set of values has scattering in proportion to the density of states, which in doped crystals missed measurements by more, nearly always falling short, and sometimes had the wrong sign.", "The highest power factor is sought among the dopings of 10¹⁷ to 10²¹ per cm³ that give the coefficient the carriers' own sign, and leave the Fermi level within 0.5 eV of the gap.", "Doping only moves the Fermi level in the static crystal's bands, which is crude at 10²¹ per cm³. Phonon drag and polarons are left out, and whether the crystal can be so doped or so heated isn't calculated.", "The remaining notes are on the crystal's structure and ground state.", "In a wide-gap oxide of Ti, V, Nb, Ta, Mo or W, the gap in r²SCAN is typically 0 to 15% below the measured edge of absorption, by our tests."], "caution": "Some of these results are doubtful; see the notes after them.", "values": {"net_doping_per_cm3": [1e+18, 1e+19, 1e+20, 1e+21], "seebeck_coefficient_microvolt_per_K": {"300 K": [-684, -486, -294, -124], "600 K": [-758, -559, -361, -164], "900 K": [-783, -585, -386, -185]}, "seebeck_coefficient_with_scattering_by_density_of_states_microvolt_per_K": {"300 K": [-601, -403, -218, -114], "600 K": [-735, -537, -343, -170], "900 K": [-778, -580, -382, -188]}, "seebeck_coefficient_by_axis_microvolt_per_K": {"a": {"300 K": [-611, -413, -218, -29], "600 K": [-675, -477, -278, -79], "900 K": [-732, -534, -336, -155]}, "b": {"300 K": [-590, -392, -196, -2], "600 K": [-665, -466, -268, -81], "900 K": [-780, -582, -388, -244]}, "c": {"300 K": [-695, -497, -304, -130], "600 K": [-763, -564, -366, -167], "900 K": [-784, -586, -387, -185]}}, "conductivity_over_relaxation_time_1e18_per_ohm_m_s": {"300 K": [0.012, 0.12, 1.1, 9.9], "600 K": [0.0096, 0.096, 0.96, 8.9], "900 K": [0.0085, 0.085, 0.85, 8.0]}, "conductivity_over_relaxation_time_by_axis_1e18_per_ohm_m_s": {"a": {"300 K": [0.0022, 0.021, 0.19, 0.88], "600 K": [0.00093, 0.0093, 0.088, 0.55], "900 K": [0.00059, 0.0059, 0.057, 0.42]}, "b": {"300 K": [0.0019, 0.019, 0.17, 0.59], "600 K": [0.00072, 0.0072, 0.067, 0.37], "900 K": [0.00049, 0.0049, 0.047, 0.37]}, "c": {"300 K": [0.031, 0.31, 3.0, 28], "600 K": [0.027, 0.27, 2.7, 26], "900 K": [0.025, 0.25, 2.4, 23]}}, "fermi_level_above_the_conduction_band_bottom_eV": {"300 K": [-0.13, -0.07, -0.01, 0.07], "600 K": [-0.33, -0.21, -0.09, 0.05], "900 K": [-0.55, -0.37, -0.19, 0.01]}, "conductivity_mass_in_electron_masses": {"300 K": [2.4, 2.4, 2.5, 2.8], "600 K": [2.9, 2.9, 2.9, 3.2], "900 K": [3.3, 3.3, 3.3, 3.5]}, "seebeck_mass_in_electron_masses": {"300 K": [4.4, 4.4, 4.5, 4.7], "600 K": [3.9, 3.9, 3.8, 3.5], "900 K": [3.1, 3.1, 3.1, 2.8]}, "highest_power_factor_over_relaxation_time_1e10_W_per_m_K2_s": {"300 K": 16, "600 K": 24, "900 K": 28}, "doping_at_that_power_factor_per_cm3": {"300 K": 7e+20, "600 K": 8e+20, "900 K": 1e+21}, "seebeck_coefficient_at_that_power_factor_microvolt_per_K": {"300 K": -155, "600 K": -184, "900 K": -189}, "gap_of_these_bands_eV": 3.1}, "structure": {"cell": {"a": 7.559, "b": 8.531, "c": 5.854}, "sites": [["Ca", "4g", 0.1362, 0.3353, 0], ["Ti", "4e", 0, 0, 0.2407], ["Ti", "4h", 0.1152, 0.6424, 0.5], ["O", "4f", 0, 0.5, 0.2871], ["O", "4g", 0.1566, 0.0564, 0], ["O", "4h", 0.1585, 0.0742, 0.5], ["O", "8i", 0.1046, 0.7946, 0.2606]], "relaxed_in": "r²SCAN", "starting_structure": "a guess, made by putting other elements into another crystal's structure, and relaxing or resizing it with learned potentials"}, "ground_state": {"method": "r²SCAN", "program": "dft", "energy_above_hull_meV_per_atom": 0, "magnetic_order": "none"}, "notes_on_the_results": {"notes": ["The bands have a gap of 3.10 eV, against a gap of 3.10 eV without spin–orbit coupling.", "Within 0.3 eV of their bottom, the conduction bands have minima at Γ (one valley) and at the zone-boundary point k = (0, 0.5, 0) (one valley, 0.06 eV higher). Here k is in the reciprocal axes of the conventional cell. Valleys with a barrier of under 15 meV between them count as one. Where two bands cross, the interpolation can make the crossing look like a valley.", "The sums count the calculated bands' states within 1.2 eV of the band edges, with BoltzTraP2's limit on the Fermi function's argument (fd._FD_XMAX) set to 60. For the second set, our script finds the mean squared velocity at each energy in bins of 0.005 meV, on up to eight randomly shifted k-meshes.", "BoltzTraP2 interpolated the bands from 343 k-points that symmetry leaves distinct, and misses further points near the edges by about 2 meV. The crystal's lattice planes lie up to 8.5 Å apart, so each k-point near a band edge was put on a line of 12 across the zone, at right angles to those planes. As a check, the sums were repeated with lines of half as many, and with a Fourier series that is smoother from one line to the next, each time with other random shifts. That changes the given tables of Seebeck coefficients and conductivities by 3% or less, with a coefficient's size taken as at least 86 μV/K and at most 500.", "The values without an axis are for grains of all orientations side by side. It can conduct under 5% as well along a and along b as it does at best, so the coefficient there is of little use."]}, "run_times": {"this_property": ["r²SCAN+SOC single point with band energies, 2 runs (32 atoms, 24 k-points): 67 s (bands at 30 k-points) and 1.8 min (bands at 112 k-points) on 16 vCPUs (AMD EPYC).", "r²SCAN+SOC single point with band energies, 2 runs (32 atoms, 24 k-points): 2.2 min (bands at 117 k-points) and 2.9 min (bands at 118 k-points) on 16 vCPUs (Intel Xeon).", "BoltzTraP2, band interpolation and Boltzmann transport, 3 runs (32 atoms, 32 bands): from 43 s to 57 s (both of those: 343 irreducible k-points) on 4 vCPUs (AMD EPYC), summing to 2.5 min.", "BoltzTraP2, band interpolation and search for valleys (32 atoms, 32 bands, 114 irreducible k-points): 2 s on 4 vCPUs (AMD EPYC).", "Together these used 2.3 vCPU-hours."]}}